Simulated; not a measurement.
{"what": "One Xe atom of 4 eV hits bare Pt(111), at 45° from the normal, as an ion from a plasma would", "aimed_at": "point 19 of an evenly scattered sequence, travelling at 160° from the x axis", "series": "Other records change one of the energy, the projectile, the angle, the aim and the surface.", "method": "Born–Oppenheimer dynamics on r²SCAN forces from plane-wave PAW DFT in VASP, at a cutoff of 400 eV, with the PAW files Pt and Xe_GW, the Γ point, Gaussian smearing of 0.2 eV and no dipole correction. Our script moved the atoms by velocity Verlet, with a varying time step. The slab was relaxed in r²SCAN, to forces of 0.02 eV/Å, and starts at rest, with no thermal or zero-point motion. The Xe arrives as a neutral atom with 4 eV far from the surface, and stands for an ion that has been neutralised on its way in. The atoms at the slab's back are on weak springs, with friction and a mass of at least 16 daltons, so that they take up the shock as a deep solid would. Atoms over 5.5 Å to the side of the first contact have a weaker friction, which takes up what would have spread sideways, unless the projectile has touched them or they're off their sites. Spin-polarised states are tried as atoms come loose, but only for H and for those with two or more unpaired electrons when free, and not always for fast ones, which can be taken out from 1 Å beyond a bond's length. If a trial's state is lower, and the atom or group that gains the moment is loose, that gets the difference back as motion, having been pulled back by too high a state. Otherwise the difference is lost. Whatever comes clear of the slab is taken out of the cell, and its energy is corrected for the rest of its way by calculating it and the slab apart. The run ends 60 fs after the last atom had 1 eV or was on its way out, or at a limit of time or steps. It goes on for up to 510 fs after the hardest collision while a halogen, or a projectile heavier than He, is driven in and most of the energy is potential, since it may then rebound. If a bond has changed, an atom other than H is over 2 Å from its place, or the slab has gained or lost an atom, it's then relaxed with its back held, which is a sudden quench.", "surface": "The slab was cut from the bulk crystal, with 5 atomic layers. The lowest 2 are held at the bulk's places. For this impact it was repeated sideways, to 2.33 times the area. The cell is Pt₁₄₀, over 187 Å², and 9.0 Å thick. Here only 28 atoms count as its back, and the rest are free.", "known_errors": "This is one trajectory, and no yield or mean. The first collision changes smoothly with the aim and the energy, but what leaves and what damage stays can change wholly with a shift of a few tenths of an Å, as a real surface's vibrations would bring. The surface is undamaged, where one under a plasma is soon disordered. The electrons stay in their ground state, so an ion's neutralisation energy and any heating of the electrons are left out. The usual cells' sizes and frictions were tested with the learned potential NEP89 and a ZBL repulsion, on 780 impacts of Ar at 25 to 75 eV on 13 surfaces, against cells of about 800 to 1,500 atoms, which for the amorphous ones were wider but no deeper. The projectile's fate was the same in 97%, and the energy that it kept differed by a mean 0.4% of the impact's. Where either cell lost an atom off its top, both lost as many in about 70%. The counts of broken bonds differed by 28% of their mean. In r²SCAN this method passed our check against measured scattering and trapping of noble gases on Pt and W, which doesn't test damage or sputtering. For Xe of 4 to 14 eV on Pt(111), the 89 of 96 trajectories that left at the measured angles lost a mean 47% of their energy, against 53% measured at 800 K (Rettner, Barker and Bethune, Phys. Rev. Lett. 67, 2183 (1991), read off a later replot). Their mean error was 11% of the loss, and 34% of its larger changes, of which 94% had the right sign. That met the mark that we had set beforehand. Of He atoms of 8, 15 and 25 eV on W(100), in a narrower cell of 64 atoms with the c(2×2) reconstruction, 0 of 32, 4 of 32, 9 of 32 weren't reflected, which a thin slab and a short run overstate, against 1%, 6%, 20% measured (van Gorkum and Kornelsen, Radiat. Eff. 52, 25 (1980)). That met the mark that we had set beforehand.", "depths": "Depths count down from the host's top, which is the highest atom of its own elements in the slab at rest, outside any loose molecule, and are negative above that. Bonds are judged by distance.", "first_atoms_near_the_line_of_flight_in_r²SCAN": [{"atom": "Pt", "depth_Å": 0.0, "off_the_line_by_Å": 1.59, "bonded_to": "9 Pt", "its_shortest_bond_Å": 2.77, "Bader_charge_e": -0.05}, {"atom": "Pt", "depth_Å": 0.0, "off_the_line_by_Å": 1.69, "bonded_to": "9 Pt", "its_shortest_bond_Å": 2.77, "Bader_charge_e": -0.05}, {"atom": "Pt", "depth_Å": 0.0, "off_the_line_by_Å": 0.89, "bonded_to": "9 Pt", "its_shortest_bond_Å": 2.77, "Bader_charge_e": -0.05}, {"atom": "Pt", "depth_Å": 2.33, "off_the_line_by_Å": 0.5, "bonded_to": "12 Pt", "its_shortest_bond_Å": 2.77, "Bader_charge_e": 0.04}], "outcome_in_r²SCAN": "The Xe is reflected, and keeps 2.34 eV (58.6% of its energy). Nothing else leaves within 473 fs. No bond is left broken or new.", "the_trajectory_in_r²SCAN": {"fs": 473, "steps": 84, "the_projectile's_greatest_depth_Å": -1.98, "its_closest_approaches_Å": {"Pt": 2.36}, "what_came_clear": [{"what": "Xe", "through": "the top", "clear_after_fs": 413, "kinetic_energy_far_away_eV": 2.34, "degrees_from_the_normal": 55, "turned_by_degrees": 81, "cost_of_the_rest_of_its_way_when_taken_out_eV": 0.05}], "greatest_kinetic_energy_of_one_of_the_slab's_atoms_eV": {"Pt": {"in_the_trajectory": 0.49, "from_a_head-on_collision_of_two_free_atoms": 3.85}}, "where_the_energy_is_at_the_end_eV": {"the_motion_of_all_that_left": 2.35, "the_motion_of_all_that_stayed": 0.46, "potential_energy": 0.78, "taken_up_by_friction": 0.41, "lost_by_the_total's_error": 0.01}, "some_steps": {"columns": ["fs", "the projectile's depth, Å", "its kinetic energy, eV", "its nearest atom, Å", "the slab's kinetic energy, eV", "the potential energy, eV"], "rows": [[1.3, -4.24, 4.07, "Pt 4.45", 0.0, -0.07], [27.2, -3.79, 4.1, "Pt 3.96", 0.0, -0.1], [53.6, -3.33, 4.11, "Pt 3.51", 0.0, -0.11], [80.2, -2.86, 3.97, "Pt 3.13", 0.0, 0.02], [107.7, -2.42, 3.5, "Pt 2.73", 0.02, 0.48], [137.3, -2.07, 2.35, "Pt 2.38", 0.22, 1.44], [143.3, -2.02, 2.13, "Pt 2.36", 0.32, 1.55], [173.3, -2.01, 1.98, "Pt 2.59", 0.75, 1.26], [245.3, -2.6, 2.39, "Pt 3.15", 0.55, 1.04], [281.3, -3.0, 2.46, "Pt 3.41", 0.45, 1.03], [317.3, -3.41, 2.46, "Pt 3.76", 0.62, 0.82], [389.3, -4.22, 2.4, "Pt 4.51", 0.96, 0.42], [431.3, null, null, null, 0.62, 0.71], [473.3, null, null, null, 0.46, 0.78]]}}, "the_hardest_collision": {"about": "The step with the greatest force on the projectile, before anything had left. Its potential energy counts from the slab at rest and the projectile far away, and is a single point in each method on r²SCAN's structures. ", "fs": 143.3, "depth_Å": -2.02, "nearest_atom": "Pt", "distance_Å": 2.36, "r²SCAN_force_eV_per_Å": 5.4, "the_projectile's_kinetic_energy_eV": 2.13, "potential_energy_eV": {"r²SCAN": 1.55, "r²SCAN+rVV10": 1.23, "PBEsol": 1.07, "RPBE": 2.3}, "the_methods'_spread": "1.23 eV, which is 31% of the impact's energy"}, "starting_structure": {"about": "36 atoms at and beneath the first contact, relaxed in r²SCAN. All places are in Cartesian Å, with x and y from the aim, and z from the host's top. The line of flight crosses x = y = 0 at z = 2.00.", "cell": [[14.422, 2.776, 0.0], [-9.615, 11.102, 0.0], [0.0, 0.0, 23.0]], "atoms": ["Pt -0.60 -0.86 0.00", "Pt 1.80 -2.25 0.00", "Pt -0.60 1.91 0.00", "Pt 4.20 1.91 0.00", "Pt -3.01 0.53 0.00", "Pt 4.21 -3.64 0.00", "Pt 1.80 -5.03 0.00", "Pt -3.01 3.30 0.00", "Pt 6.61 0.52 0.00", "Pt 1.80 0.53 0.00", "Pt 4.21 -0.86 0.00", "Pt -0.60 -3.64 0.00", "Pt 1.80 3.30 0.00", "Pt -3.01 -2.25 0.00", "Pt -0.60 4.69 0.00", "Pt 1.00 -0.86 -2.33", "Pt 1.00 1.92 -2.33", "Pt -1.40 0.53 -2.33", "Pt 3.41 0.53 -2.33", "Pt -1.40 -2.25 -2.33", "Pt 3.40 -2.25 -2.33", "Pt 1.00 -3.64 -2.33", "Pt -1.40 3.30 -2.33", "Pt 3.41 3.30 -2.33", "Pt -3.80 -0.86 -2.33", "Pt 5.81 -0.86 -2.33", "Pt 1.00 4.69 -2.33", "Pt -1.40 -5.02 -2.33", "Pt -3.81 1.91 -2.33", "Pt 3.41 -5.02 -2.33", "Pt 5.81 1.92 -2.33", "Pt 0.20 0.53 -4.62", "Pt 2.60 -0.86 -4.62", "Pt 0.20 -2.25 -4.62", "Pt 2.60 1.92 -4.62", "Pt -2.20 -0.86 -4.62"]}, "run_times": ["r²SCAN relaxation in VASP (140 atoms): 4,048 s on 32 vCPUs (AMD EPYC).", "single points of a free atom or molecule in VASP, in several spin states (r²SCAN) (1 atoms): 139 s on 16 vCPUs (AMD EPYC).", "a leg of a r²SCAN trajectory in VASP, 2 runs (141 atoms): 6,129 to 12,105 s each on 32 vCPUs (AMD EPYC, Intel Xeon).", "single points in VASP (r²SCAN, r²SCAN+rVV10, PBEsol, RPBE), 2 runs (140 to 141 atoms): 1,139 to 1,354 s each on 32 vCPUs (AMD EPYC, Intel Xeon).", "single points of a free atom or molecule in VASP, in several spin states (r²SCAN, r²SCAN+rVV10, PBEsol, RPBE) (1 atoms): 111 s on 16 vCPUs (AMD EPYC).", "r²SCAN single point in VASP, with Bader's charges by critic2 (140 atoms): 1,088 s on 32 vCPUs (Intel Xeon)."]}